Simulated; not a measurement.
{"formula": "Ca2Ta2O7", "space_group": "C2", "property": "the electronic and static permittivities, Born charges and optical vibrations at Γ", "method": {"name": "the dielectric response, starting from the crystal as relaxed in r²SCAN+rVV10", "program": "our DFT code", "run_in": "r²SCAN+rVV10", "as_run": ["Our DFT code calculated the response to a field by perturbation theory in r²SCAN, and the vibrations at Γ from displacements in r²SCAN+rVV10, for the relaxed crystal."], "by_quantity": ["birefringence: r²SCAN, of the electrons alone, at long wavelengths; in size", "electronic permittivity: r²SCAN", "refractive index: r²SCAN, of the electrons alone, at long wavelengths"], "in_general": "Perturbation theory gives the electronic permittivity and, except in most magnets, the Born charges. Where it can't take the ground state's functional, another stands in. Harmonic vibrations give the ions' part. Against measurements, r²SCAN's electronic permittivity was typically 5% off (HSE06's 2%), at worst 31% high or 66% low, and the top frequency 3%. Across 120 crystals, r²SCAN's static permittivity was typically 4% off below 20, and 21% above. Our DFT code gives the electrons' response and force constants. A repeat uses VASP. Our own scripts take slopes where runs give only forces or Berry phases, impose symmetry and sum rules, find the modes, and apply Gonze and Lee's formulas."}, "notes": ["Our DFT code calculated the response to a field by perturbation theory in r²SCAN, and the vibrations at Γ from displacements in r²SCAN+rVV10, for the relaxed crystal."], "caution": "Some of these results are doubtful; see the notes after them.", "values": {"electronic_permittivity": "4.31 (in r²SCAN)", "static_permittivity": null, "refractive_index": "2.075 (in r²SCAN)", "birefringence": "0.011 (in r²SCAN)", "lowest_optical_vibration_at_Γ_in_cm⁻¹": -35, "highest_vibration_at_Γ_without_the_longitudinal_shift_in_cm⁻¹": 939, "highest_vibration_at_Γ_with_the_longitudinal_shift_in_cm⁻¹": 940}, "structure": {"cell": {"a": 12.683, "b": 7.356, "c": 42.363, "beta": 95.69}, "sites": [["Ca", "2a", 0, 0, 0], ["Ca", "2b", 0, 0.0178, 0.5], ["Ca", "4c", 0.0284, 0.2939, 0.3562], ["Ca", "4c", 0.0695, 0.7891, 0.9269], ["Ca", "4c", 0.0741, 0.0301, 0.7153], ["Ca", "4c", 0.1035, 0.7524, 0.5678], ["Ca", "4c", 0.1025, 0.2635, 0.5715], ["Ca", "4c", 0.1241, 0.5141, 0.8596], ["Ca", "4c", 0.1273, 0.2791, 0.1398], ["Ca", "4c", 0.1234, 0.7875, 0.1429], ["Ca", "4c", 0.1505, 0.5218, 0.4262], ["Ca", "4c", 0.1752, 0.7726, 0.288], ["Ca", "4c", 0.1839, 0.2708, 0.7877], ["Ca", "4c", 0.1926, 0.2637, 0.2917], ["Ca", "4c", 0.2464, 0.2426, 0.0031], ["Ta", "2a", 0, 0.5421, 0], ["Ta", "2b", 0, 0.5126, 0.5], ["Ta", "4c", 0.0363, 0.7724, 0.3559], ["Ta", "4c", 0.0617, 0.2644, 0.9307], ["Ta", "4c", 0.0608, 0.528, 0.2105], ["Ta", "4c", 0.0656, 0.0272, 0.2186], ["Ta", "4c", 0.0703, 0.5007, 0.7166], ["Ta", "4c", 0.1176, 0.0184, 0.8555], ["Ta", "4c", 0.1299, 0.0338, 0.4281], ["Ta", "4c", 0.1869, 0.7768, 0.784], ["Ta", "4c", 0.1888, 0.0111, 0.0705], ["Ta", "4c", 0.1881, 0.5141, 0.0716], ["Ta", "4c", 0.2111, 0.0182, 0.6417], ["Ta", "4c", 0.2121, 0.5207, 0.641], ["Ta", "4c", 0.2483, 0.7666, 0.4981], ["O", "4c", 0.0021, 0.7066, 0.3119], ["O", "4c", 0.0036, 0.5137, 0.4534], ["O", "4c", 0.0041, 0.0127, 0.4493], ["O", "4c", 0.0154, 0.3103, 0.3041], ["O", "4c", 0.0182, 0.0285, 0.1702], ["O", "4c", 0.0186, 0.2784, 0.2164], ["O", "4c", 0.0358, 0.0595, 0.0625], ["O", "4c", 0.0428, 0.5678, 0.2577], ["O", "4c", 0.0571, 0.4198, 0.0853], ["O", "4c", 0.0565, 0.1892, 0.885], ["O", "4c", 0.059, 0.798, 0.8749], ["O", "4c", 0.0591, 0.9785, 0.6488], ["O", "4c", 0.0608, 0.3238, 0.9754], ["O", "4c", 0.0611, 0.5147, 0.1652], ["O", "4c", 0.0653, 0.7257, 0.9772], ["O", "4c", 0.0649, 0.5955, 0.6288], ["O", "4c", 0.0677, 0.2398, 0.4064], ["O", "4c", 0.0728, 0.8275, 0.4017], ["O", "4c", 0.082, 0.9747, 0.7739], ["O", "4c", 0.0925, 0.5801, 0.7965], ["O", "4c", 0.1003, 0.0254, 0.2637], ["O", "4c", 0.1024, 0.3101, 0.5079], ["O", "4c", 0.1018, 0.7178, 0.507], ["O", "4c", 0.1177, 0.7795, 0.2102], ["O", "4c", 0.1376, 0.5182, 0.0259], ["O", "4c", 0.1388, 0.7576, 0.0795], ["O", "4c", 0.14, 0.5704, 0.3637], ["O", "4c", 0.1485, 0.9275, 0.3421], ["O", "4c", 0.1552, 0.4626, 0.9212], ["O", "4c", 0.1595, 0.27, 0.634], ["O", "4c", 0.1582, 0.3136, 0.7363], ["O", "4c", 0.1604, 0.7144, 0.7384], ["O", "4c", 0.1741, 0.0874, 0.9426], ["O", "4c", 0.1817, 0.5169, 0.6859], ["O", "4c", 0.1843, 0.9723, 0.0243], ["O", "4c", 0.1887, 0.2357, 0.8397], ["O", "4c", 0.1878, 0.9867, 0.5954], ["O", "4c", 0.196, 0.8517, 0.8289], ["O", "4c", 0.196, 0.0405, 0.1173], ["O", "4c", 0.2032, 0.0991, 0.2061], ["O", "4c", 0.208, 0.4592, 0.2251], ["O", "4c", 0.2131, 0.2059, 0.4561], ["O", "4c", 0.2103, 0.8193, 0.4534], ["O", "4c", 0.2261, 0.0134, 0.5138], ["O", "4c", 0.2323, 0.0377, 0.6887], ["O", "4c", 0.2318, 0.2659, 0.3511], ["O", "4c", 0.2343, 0.5304, 0.5958], ["O", "4c", 0.2357, 0.2596, 0.0621], ["O", "4c", 0.2487, 0.4855, 0.1147]], "relaxed_in": "r²SCAN+rVV10", "starting_structure": "a measured one from the Crystallography Open Database"}, "notes_on_the_results": {"notes": ["Electronic permittivity ε∞, with the ions held: 4.31 along b, and from 4.28 to 4.33 in the plane of a and c, with a mean of 4.31. Well below the gap and above the vibrations, the mean gives a refractive index of 2.075, and the birefringence is 0.011.", "Born charges in e, as means over directions, with their range over an element's sites: Ca +2.50 to +2.61, Ta +6.48 to +7.44, O −3.00 to −2.37.", "The static permittivity is too unsure to count as a result. A vibration at Γ is imaginary, at 35i cm⁻¹, so in r²SCAN+rVV10 the crystal would distort, unless zero-point motion or heat holds it. The ions' response holds only at a minimum. Moving the atoms along the vibration at 35i cm⁻¹ would lower the space group to P1. From the electrons and the real vibrations alone, the static permittivity would be 64.1 along b, and from 45.2 to 57.9 in the plane of a and c, with a mean of 55.7.", "Optical vibrations at Γ, without the longitudinal shift, run from 35i to 939 cm⁻¹, and number 459. The lowest one's kinetic energy is 77% Ca and 15% O, and the highest one's 100% O. With the field that a long polar wave brings, the highest frequency in any direction is 940 cm⁻¹.", "By site, the lowest vibration's kinetic energy is 69% Ca2 and 11% O44."], "on_the_method": {"caveats": ["The static permittivity is too unsure to count as a result. A vibration at Γ is imaginary, at 35i cm⁻¹, so in r²SCAN+rVV10 the crystal would distort, unless zero-point motion or heat holds it."]}}, "run_times": {"this_calculation": ["Our DFT code, r²SCAN+rVV10 finite-difference Γ-point phonons with their ground state (154 atoms, 12 k-points): 7.9 h on 16 vCPUs (AMD EPYC).", "Our DFT code, r²SCAN DFPT permittivity and Born charges with their ground state (154 atoms, 12 k-points, further k-points of its own for the field's response): 6.5 min on 16 vCPUs (AMD EPYC).", "Together these used 128 vCPU-hours."]}}